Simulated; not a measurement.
{"formula": "TlPaCl5", "space_group": "C2/c", "property": "electric field gradients and quadrupole couplings", "method": {"name": "r²SCAN+rVV10", "program": "dft", "known_error": "In our tests on 74 crystals, none a known magnet or with a U, 83 quadrupole couplings lay typically 10% from the measured ones, but small ones can be far off, and in four salts with nearly degenerate d orbitals Fe's Mössbauer splittings were mostly 1.6 to 3 times too large."}, "notes": ["The gradients are for atoms at rest. Vzz is the tensor's principal value of largest size. A coupling is the size of eQVzz/h, for the isotope's tabulated quadrupole moment Q (Stone, IAEA, INDC(NDS)-0833, 2021). A site's number counts its element's sites in the structure's order.", "Spin–orbit coupling is left out, which can move the gradients at and beside Tl and Pa. In our tests it moved some heavy elements' by next to nothing, and Bi's in Bi₂Se₃ by over half.", "We haven't compared a gradient at Tl with measurement, so the known error doesn't cover it.", "The gradients are those of the magnetic state, whose order, uneven filling of the orbitals or slight distortion can give a site a gradient or an asymmetry that the structure's symmetry forbids. Where it makes a site's atoms differ, the largest is given. An NQR line leaves out the hyperfine field of that order, which would split it.", "The remaining notes are on the crystal's structure and ground state.", "Few compounds of Pa have been made, so a missing competing phase is likelier than usual.", "A partly filled 5f shell has several states in r²SCAN, and a calculation can end in one that is up to 0.1 eV per atom above the lowest, with another gap and another ranking of the magnetic orders.", "r²SCAN puts the filled 5f levels of protactinium too high and the empty ones too low, so the real gap may be much wider than r²SCAN's, as it was by 1.5 to 2 eV in our tests of three dioxides.", "With spin–orbit coupling a gap in r²SCAN+rVV10 is usually too narrow, so it needn't be nearer the real one than the gap without.", "r²SCAN+rVV10 can choose the wrong magnetic order, or give one to a crystal that really has none."], "caution": "The crystal's structure or ground state is in some doubt; see the notes after the results.", "values": {"sites": {"Tl": {"Vzz_1e21_V_per_m2": -6.3, "asymmetry": 0.48}, "Pa": {"Vzz_1e21_V_per_m2": null}, "Cl1": {"Vzz_1e21_V_per_m2": 7.81, "asymmetry": 0.59, "Vzz_axis": "along c (towards a neighbouring Pa)", "isotope": "35Cl", "quadrupole_coupling_size_MHz": 15.4, "highest_NQR_line_MHz": 8.15}, "Cl2": {"Vzz_1e21_V_per_m2": -3.03, "asymmetry": 0.25, "Vzz_axis": "at 85° to its shortest bond (to Pa)", "isotope": "35Cl", "quadrupole_coupling_size_MHz": 5.98, "highest_NQR_line_MHz": 3.02}, "Cl3": {"Vzz_1e21_V_per_m2": 2.77, "asymmetry": 0.59, "Vzz_axis": "at 22° to its shortest bond (to Pa)", "isotope": "35Cl", "quadrupole_coupling_size_MHz": 5.47, "highest_NQR_line_MHz": 2.89}}}, "structure": {"cell": {"a": 11.471, "b": 7.34, "c": 11.065, "beta": 114.12}, "sites": [["Tl", "4e", 0, 0.5026, 0.25], ["Pa", "4a", 0, 0, 0], ["Cl", "4e", 0, 0.0391, 0.25], ["Cl", "8f", 0.1167, 0.3141, 1.0368], ["Cl", "8f", 0.2118, 0.1728, 0.6241]], "relaxed_in": "r²SCAN+rVV10", "starting_structure": "a calculated one from the Alexandria database"}, "ground_state": {"method": "r²SCAN+rVV10", "program": "dft", "energy_above_hull_meV_per_atom": 59, "magnetic_order": "antiferromagnetic", "kind_of_order_is_decided_in_this_method": false}, "notes_on_the_results": {"notes": ["In 10²¹ V/m², Vzz comes out as +45.4 (asymmetry 0.27) at Pa. That isn't given as a value, since the f shell may be partly filled, and this calculation can't be relied on for which of its orbitals are filled.", "By Löwdin's projections, Cl1's p orbital along the axis of Vzz holds 1.68 electrons, and the two across it 1.83 each on average; Cl2's p orbital along the axis of Vzz holds 1.82 electrons, and the two across it 1.75 each on average; Cl3's p orbital along the axis of Vzz holds 1.72 electrons, and the two across it 1.81 each on average. These counts move charge from anions to cations, so they compare only between sites with like neighbours, and to about 0.03 electron. In our tests an imbalance of under 0.2 electron followed the gradient poorly.", "The remaining notes are on the crystal's structure and ground state.", "The crystal's relaxation moved far from the starting structure.", "The ground state's moments on protactinium are the spins alone, without the orbital moments that spin–orbit coupling brings. The real moments on protactinium, and their order, may be quite different, or they may vanish.", "The magnetic order is undecided, since the lowest states are too close to rank with confidence.", "The gap depends on the order: in r²SCAN+rVV10 and on the same k-points, another state, with a net moment of 1.0 μB per formula unit, has a gap that is 0.13 eV narrower."]}, "run_times": {"this_property": ["r²SCAN+rVV10 single point with electric field gradients (14 atoms, 96 k-points, spin-polarised): 1.8 min on 16 vCPUs (Intel Xeon).", "r²SCAN+rVV10 single point (14 atoms, 96 k-points, spin-polarised): 2.0 min on 16 vCPUs (Intel Xeon).", "Together these used 62 vCPU-minutes."]}}